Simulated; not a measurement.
{"formula": "Ba3PI2", "space_group": "C2/m", "property": "band gap", "method": {"name": "HSE06, without phonons or spin–orbit coupling, but for the values that name the coupling", "program": "dft", "known_error": "In our tests HSE06 closed several narrow gaps, of up to 0.3 eV, and an optical one of 0.75 eV. A zero can also be false where the real crystal has a lower symmetry."}, "notes": ["The calculation keeps the crystal's symmetry, so it could miss a gap that needs orbitals or charges to order, or atoms to pair."], "values": {"band_gap_eV": 0.0, "band_gap_with_spin_orbit_eV": 0.0}, "structure": {"cell": {"a": 8.311, "b": 14.331, "c": 8.519, "beta": 108.83}, "sites": [["Ba", "4i", 0.2908, 0, 0.7884], ["Ba", "8j", 0.2458, 0.3193, 0.781], ["P", "4g", 0, 0.3316, 0], ["I", "2a", 0, 0, 0], ["I", "2d", 0, 0.5, 0.5], ["I", "4h", 0, 0.1556, 0.5]], "relaxed_in": "r²SCAN+rVV10", "starting_structure": "a calculated one from the Open Quantum Materials Database"}, "ground_state": {"method": "r²SCAN+rVV10", "program": "dft", "energy_above_hull_meV_per_atom": 0, "band_gap_eV": 0.0, "band_gap_with_spin_orbit_eV": 0.0, "magnetic_order": "none"}, "notes_on_the_results": {"notes": ["When HSE06 is made self-consistent with spin–orbit coupling, there is still no gap."]}, "run_times": {"this_property": ["HSE06 single point with band energies (12 atoms, 36 k-points, bands at 10 k-points): 42 s on 32 vCPUs (Intel Xeon).", "r²SCAN+SOC single point with band energies (12 atoms, 63 k-points, with a search for the band edges over many further k-points): 2.1 min on 16 vCPUs (Intel Xeon).", "HSE06+SOC single point with band energies (12 atoms, 36 k-points, bands at 5 k-points): 4.7 min on 32 vCPUs (Intel Xeon).", "r²SCAN single point (12 atoms, 3×3×3 k-mesh): 15 s on 4 vCPUs (Intel Xeon).", "r²SCAN single point (12 atoms, 192 k-points): 27 s on 16 vCPUs (Intel Xeon).", "r²SCAN single point with band energies (12 atoms, 96 k-points, bands at 150 k-points): 40 s on 16 vCPUs (Intel Xeon).", "Together these used 3.8 vCPU-hours."]}}